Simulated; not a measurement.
{"formula": "Li2ZrF6", "space_group": "C2/c", "property": "electric field gradients and quadrupole couplings", "method": {"name": "r²SCAN", "program": "dft", "known_error": "In our tests on 74 crystals, 83 quadrupole couplings of various elements lay typically 10% from the measured ones, and within 25% four times in five, though small ones can be far off."}, "notes": ["The gradients are for atoms at rest. Vzz is the tensor's principal value of largest size. A coupling is the size of eQVzz/h, for the isotope's tabulated quadrupole moment Q (Stone, IAEA, INDC(NDS)-0833, 2021). A site's number counts its element's sites in the structure's order.", "The remaining notes are on the crystal's structure and ground state.", "The gap of a halide in r²SCAN is typically 25 to 35% too narrow, by our tests."], "caution": "Some of these results are doubtful; see the notes after them.", "values": {"sites": {"Li": {"Vzz_1e21_V_per_m2": -0.034, "asymmetry": 0.97, "Vzz_axis": "at 37° to its shortest bond (to F)", "isotope": "7Li", "quadrupole_coupling_size_MHz": 0.033, "highest_NQR_line_MHz": 0.019}, "Zr": {"Vzz_1e21_V_per_m2": -9.14, "asymmetry": 0.43, "isotope": "91Zr", "quadrupole_coupling_size_MHz": 38.9, "highest_NQR_line_MHz": 11.3}, "F1": {"Vzz_1e21_V_per_m2": 6.24, "asymmetry": 0.88}, "F2": {"Vzz_1e21_V_per_m2": 6.37, "asymmetry": 0.3}, "F3": {"Vzz_1e21_V_per_m2": 6.25, "asymmetry": 0.49}}}, "structure": {"cell": {"a": 10.033, "b": 7.813, "c": 5.101, "beta": 113.93}, "sites": [["Li", "8f", 0.2145, 0.0815, 0.4064], ["Zr", "4e", 0, 0.6823, 0.25], ["F", "8f", 0.1222, 0.4507, 0.1482], ["F", "8f", 0.1276, 0.124, 0.0024], ["F", "8f", 0.1267, 0.2413, 0.5503]], "relaxed_in": "r²SCAN", "starting_structure": "a calculated one from the Materials Project"}, "ground_state": {"method": "r²SCAN", "program": "dft", "energy_above_hull_meV_per_atom": 37, "magnetic_order": "none"}, "notes_on_the_results": {"notes": ["Where the asymmetry is near 1, Vzz's sign and axis say little.", "The remaining notes are on the crystal's structure and ground state.", "The crystal lies 37 meV per atom above another structure of this formula, a measured one (COD 8100295) in space group P2_1/c."]}, "run_times": {"this_property": ["r²SCAN single point with electric field gradients (18 atoms, 224 k-points): 8 s on 16 vCPUs (AMD EPYC)."]}}